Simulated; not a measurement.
{"formula": "TiSi2O6", "space_group": "C2/c", "property": "point defect", "of": {"defect": "P on Si's site"}, "method": {"name": "DD-RSH-CAM supercell at one k-point, with the atoms held where r²SCAN left them after a search in PBEsol, and corrected for its size", "program": "VASP 6.6.1, with our DFT code for the band gap and the permittivities, and pydefect 0.10.1 for the correction", "known_error": "Seventeen donors' levels were 0.19 eV from measured ones on average, but the six deeper than 0.1 eV were 0.4 off and the worst 1.7."}, "notes": ["Charges from +1 to −1 were calculated, in a supercell of 72 atoms whose images lie 9.6 Å apart. There, at one mean-value k-point, away from Γ, VASP relaxed eleven defect structures with PBEsol, and then, with r²SCAN, the best at each charge that the defect held. A relaxation stops, often at its first step in the second functional, once it is predicted to gain under 4 meV more in the first or 8 meV in the second, and that gain is counted. One that runs out of steps may have up to 50 meV left. The size correction (after Kumagai and Oba) uses a static permittivity of 7.9 to 10.0 by axis.", "VASP then ran DD-RSH-CAM on three of the defect's structures and on the perfect cell, with the atoms held. Those are the states that were stable in r²SCAN or might become so, and the hybrid hasn't tested any other charge. The valence-band top is the perfect cell's highest level, moved by r²SCAN's step from its k-point to the true top, and the gap of 7.4 eV is DD-RSH-CAM's by our DFT code. DD-RSH-CAM's share of exact exchange falls from 100% at short range to 30% at long range, which is the inverse of the crystal's electronic permittivity, and is half way between at 0.3 Å. Where a band edge is made of d levels whose shell isn't full, DD-RSH-CAM's gap can be far too wide: by 1 to 3 eV in the monoxides from MnO to NiO (Liu et al., 2020, J. Phys.: Condens. Matter 32, 015502). In our tests it is 0.7 eV too wide in TiO₂, whose shell is empty, and in LiCoO₂, whose cobalt has no moment, it is 6.5 eV where HSE06 gives 4.2.", "Only the nearest neighbours are listed, so longer bonds may be left out.", "The remaining notes are on the crystal's structure and ground state.", "In a wide-gap oxide of Ti, V, Nb, Ta, Mo or W, the gap in r²SCAN is typically 0 to 15% below the measured edge of absorption, by our tests."], "caution": "Some of these results are doubtful; see the notes after them.", "structure": {"cell": {"a": 9.615, "b": 8.729, "c": 5.312, "beta": 109.93}, "sites": [["Ti", "4e", 0, 0.1083, 0.25], ["Si", "8f", 0.2017, 0.4164, 0.2499], ["O", "8f", 0.1166, 0.0697, 0.6332], ["O", "8f", 0.1397, 0.2422, 0.2226], ["O", "8f", 0.1419, 0.4931, 0.9574]], "relaxed_in": "r²SCAN", "starting_structure": "a calculated one from the Materials Project"}, "values": {"host_band_gap_eV": 7.45, "stable_charges": [1, 0], "transition_levels": [{"charges": "+1/0", "above_valence_band_eV": 4.56, "below_conduction_band_eV": 2.88}]}, "ground_state": {"method": "r²SCAN", "program": "our DFT code", "energy_above_hull_meV_per_atom": 24, "magnetic_order": "none"}, "notes_on_the_results": {"notes": ["As the Fermi level rises through the gap, the defect's charge goes from +1 to 0. (+1/0) lies 4.56 eV above the valence-band top and 2.88 eV below the conduction-band bottom. No negative state was found to be stable in the gap.", "Counting from the valence-band top, the study from r²SCAN's energies, in HSE06's gap of 5.2 eV, has (+1/0) at 4.22 eV. That puts (+1/0) 1.00 eV below HSE06's conduction-band bottom.", "At a charge of +1, it has 4 O at 1.52 to 1.55 Å, where Si had 4 O at 1.61 to 1.65 Å. At a charge of 0, with one unpaired electron and 97% of the atoms' spin on one Ti, it has 4 O at 1.49 to 1.55 Å, where Si had 4 O at 1.61 to 1.65 Å.", "At a charge of 0, DD-RSH-CAM leaves a force of 2.3 eV/Å, net of any in the perfect cell, on an atom, so that state might gain up to some tenths of an eV by relaxing."]}, "run_times": {"this_property": ["Our DFT code, r²SCAN DFPT permittivity and Born charges with their ground state (18 atoms, 48 k-points, further k-points of its own for the field's response): 3 s on one H100 GPU.", "Our DFT code, RPA@r²SCAN dielectric matrix at one q-point with its ground state (18 atoms, 3 k-points, 874 empty bands, 150 eV screening cutoff): 15 s on 16 vCPUs (Intel Xeon).", "Our DFT code, DD-RSH-CAM single point (18 atoms, 30 k-points): 46 s on 16 vCPUs (Intel Xeon).", "Our DFT code, DD-RSH-CAM's screened stand-in single point with band energies (18 atoms, 30 k-points, bands at 3 k-points): 41 s on 16 vCPUs (AMD EPYC).", "Our DFT code, r²SCAN single point (18 atoms, 48 k-points): 3 s on 16 vCPUs (AMD EPYC).", "Our DFT code, HSE06 single point with band energies (18 atoms, 30 k-points, bands at 3 k-points): 72 s on 16 vCPUs (Intel Xeon).", "Our DFT code, r²SCAN single point with band energies (18 atoms, 96 k-points, bands at 4 k-points): 2 s on one H100 GPU.", "Our DFT code, r²SCAN DFPT Γ-point phonons, permittivity and Born charges with their ground state (18 atoms, 48 k-points, further k-points of its own for the field's response): 4 s on one H100 GPU.", "pydefect, finite-size charge corrections, 12 runs: 2 to 3 s each on 4 vCPUs (AMD EPYC), summing to 32 s.", "Its runs, timed or not, include those on the perfect crystal, and the semilocal search for the defect's structures."]}}